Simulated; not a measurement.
{"formula": "Bi", "space_group": "Cmce", "property": "phonon spectrum", "method": {"name": "harmonic phonons by finite displacements in r²SCAN+rVV10", "program": "Our DFT code for the forces and phonopy 4.13 for the interpolation, with our own scripts for the force constants and sums", "known_error": "In our tests of r²SCAN, 11 of 136 crystals with a measured structure had an imaginary mode, and in 7 crystals whose lowest mode was at 20i to 73i cm⁻¹, VASP's lay within 9 cm⁻¹ of it."}, "notes": ["The force constants are from frozen waves at 6 distinct wavevectors, on a superlattice that is at least 13 Å across.", "The electrons are smeared by 0.15 eV, which weakens any anomaly that comes from the Fermi surface.", "The zone's boundary is listed only where a wave doubles the cell.", "In a metal an imaginary mode can depend on the functional: in our test on a compound without moments, one of about 70i cm⁻¹ in r²SCAN was a real 75 in PBEsol.", "The k-points can move a metal's low modes far: in our tests a denser mesh raised one by half in one metal, and made a large imaginary one real in another.", "The dispersion's lines are in the reciprocal axes of the conventional cell, and run from Γ up to the wave that doubles the primitive cell. A point with * is interpolated, which is least sure for the lowest branches, and can make a real mode imaginary.", "A negative frequency is an imaginary one.", "Wavevectors q are in the reciprocal axes of the conventional cell.", "The vibrations are calculated without spin–orbit coupling, which can shift them with such heavy atoms."], "caution": "Some of these results are doubtful; see the notes after them.", "structure": {"cell": {"a": 11.598, "b": 6.644, "c": 6.58}, "sites": [["Bi", "8d", 0.1999, 0, 0], ["Bi", "8f", 0, 0.1873, 0.3422]], "relaxed_in": "r²SCAN+rVV10", "starting_structure": "a calculated one from the Materials Project"}, "values": {"has_imaginary_modes": true, "most_imaginary_frequency_cm-1": -28, "most_imaginary_at": "q = (1, 0, 0)", "highest_frequency_cm-1": 90, "optical_frequencies_at_gamma_cm-1": [18, 18, 19, 24, 25, 41, 41, 43, 45, 45, 51, 57, 57, 59, 66, 71, 74, 75, 81, 85, 85], "frequencies_at_zone_boundary_cm-1": {"q = (1, 0, 0)": [-28, -27, 15, 15, 21, 23, 27, 31, 31, 36, 39, 46, 47, 55, 56, 57, 60, 60, 62, 65, 70, 81, 85, 90], "q = (1/2, 1/2, 0)": [14, 14, 21, 21, 28, 28, 32, 32, 35, 35, 42, 42, 48, 48, 59, 59, 62, 62, 67, 67, 77, 77, 82, 82], "q = (0, 0, 1/2)": [14, 14, 20, 20, 28, 28, 31, 31, 36, 36, 41, 41, 54, 54, 55, 55, 59, 59, 68, 68, 70, 70, 82, 82], "q = (1/2, 1/2, 1/2)": [22, 22, 29, 29, 35, 35, 39, 39, 45, 45, 48, 48, 54, 54, 58, 58, 60, 60, 72, 72, 80, 80, 82, 82], "q = (1, 0, 1/2)": [22, 22, 31, 31, 37, 37, 39, 39, 40, 40, 48, 48, 50, 50, 57, 57, 62, 62, 71, 71, 78, 78, 84, 84]}, "dispersion_cm-1": {"(ζ, 0, 0)": {"ζ = 0": [0, 0, 0, 18, 18, 19, 24, 25, 41, 41, 43, 45, 45, 51, 57, 57, 59, 66, 71, 74, 75, 81, 85, 85], "ζ = 1/4*": [-11, 5, 7, 18, 22, 22, 23, 26, 33, 39, 43, 45, 49, 51, 55, 56, 59, 66, 70, 72, 74, 82, 84, 86], "ζ = 1/2*": [-12, -7, 14, 15, 16, 19, 28, 29, 31, 35, 41, 45, 49, 51, 53, 56, 57, 65, 69, 69, 72, 83, 86, 86], "ζ = 3/4*": [-24, -22, 7, 15, 18, 20, 30, 31, 33, 36, 38, 46, 49, 51, 55, 56, 58, 63, 65, 67, 70, 82, 86, 89], "ζ = 1": [-28, -27, 15, 15, 21, 23, 27, 31, 31, 36, 39, 46, 47, 55, 56, 57, 60, 60, 62, 65, 70, 81, 85, 90]}, "(0, ζ, 0)": {"ζ = 0": [0, 0, 0, 18, 18, 19, 24, 25, 41, 41, 43, 45, 45, 51, 57, 57, 59, 66, 71, 74, 75, 81, 85, 85], "ζ = 1/4*": [-4, 6, 12, 13, 28, 28, 28, 35, 38, 40, 41, 42, 44, 51, 60, 60, 62, 64, 66, 70, 78, 80, 82, 84], "ζ = 1/2*": [13, 17, 20, 24, 28, 29, 29, 33, 36, 38, 39, 43, 46, 49, 54, 61, 62, 62, 67, 74, 75, 75, 82, 82], "ζ = 3/4*": [-22, 6, 12, 24, 26, 27, 30, 32, 33, 36, 36, 46, 47, 47, 53, 60, 61, 64, 65, 66, 68, 81, 83, 88], "ζ = 1": [-28, -27, 15, 15, 21, 23, 27, 31, 31, 36, 39, 46, 47, 55, 56, 57, 60, 60, 62, 65, 70, 81, 85, 90]}, "(0, 0, ζ)": {"ζ = 0": [0, 0, 0, 18, 18, 19, 24, 25, 41, 41, 43, 45, 45, 51, 57, 57, 59, 66, 71, 74, 75, 81, 85, 85], "ζ = 1/8*": [-15, -1, 7, 17, 20, 23, 25, 33, 40, 42, 42, 44, 45, 50, 56, 57, 59, 66, 70, 73, 74, 80, 84, 85], "ζ = 1/4*": [-22, 7, 14, 18, 27, 28, 34, 38, 39, 40, 41, 43, 43, 49, 54, 57, 58, 65, 68, 68, 76, 78, 81, 85], "ζ = 3/8*": [-18, 14, 20, 22, 28, 29, 33, 36, 36, 38, 40, 42, 50, 52, 53, 56, 61, 63, 64, 66, 74, 76, 79, 84], "ζ = 1/2": [14, 14, 20, 20, 28, 28, 31, 31, 36, 36, 41, 41, 54, 54, 55, 55, 59, 59, 68, 68, 70, 70, 82, 82]}}, "density_of_states": {"bin_width_cm-1": 5, "percent_of_modes": [0, 1, 2, 4, 5, 7, 7, 9, 8, 6, 7, 9, 7, 6, 4, 4, 9, 1], "percent_imaginary": 2.0}, "mean_frequency_cm-1": null, "zero_point_energy_meV_per_atom": null, "vibrational_entropy_J_per_K_mol_atoms": null, "isochoric_heat_capacity_J_per_K_mol_atoms": null}, "measured": ["Measured on Bi (phase not stated): highest zone-centre phonon 97 cm⁻¹ (single crystal, A1g mode, Raman spectroscopy).", "Measured on Bi (rhombohedral (A7), R-3m): highest zone-centre phonon 98 cm⁻¹ (Raman)."], "ground_state": {"method": "r²SCAN+rVV10", "program": "our DFT code", "energy_above_hull_meV_per_atom": 123, "magnetic_order": "none"}, "notes_on_the_results": {"notes": ["The imaginary modes weren't calculated again with more k-points, although too few can make one where the bands are steep.", "There are imaginary modes at 1 of the 6 wavevectors that were calculated. The lowest calculated mode is 28i cm⁻¹ at the zone-boundary point q = (1, 0, 0). It moves the atoms mostly along c. So the crystal, as calculated, would distort at 0 K, unless zero-point motion prevents it. Heat can make such a structure stable, which harmonic phonons can't show.", "The sums over the modes don't count as values, since they need every mode to be real. With every imaginary mode, which is 2.0% of all, taken as a real one of the same size, the sums over the zone give a mean frequency of 49 cm⁻¹, a zero-point energy of 9.0 meV per atom, and at 298 K an entropy of 64.3 and a heat capacity of 24.8 J/(K·mol of atoms).", "The remaining notes are on the crystal's structure and ground state.", "Started from a learned potential's guess instead, DFT relaxes the crystal into another form, with space group Fmmm and 33.08 Å³ per atom, which is 44 meV per atom lower.", "The crystal lies 123 meV per atom above another structure of this formula, a measured one (COD 9009658) in space group R-3m."]}, "run_times": {"this_property": ["Our DFT code, r²SCAN+rVV10 single point, 33 runs: from 12 s (8 atoms, 480 k-points) to 99 s (16 atoms, 240 k-points) on 16 vCPUs (AMD EPYC), summing to 36 min.", "phonopy, phonon spectrum and thermal properties from given force constants (8 atoms): 1 s on 4 vCPUs (AMD EPYC).", "phonopy, phonon density of states from given force constants (8 atoms): 1 s on 4 vCPUs (AMD EPYC).", "phonopy, phonon dispersion from given force constants (8 atoms): 1 s on 4 vCPUs (AMD EPYC).", "Together these used 9.5 vCPU-hours."]}}